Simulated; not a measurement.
{"formula": "Hf3CoNi2Al3", "space_group": "P-62m", "property": "plasma frequency and Fermi velocity", "method": {"name": "r²SCAN", "program": "The DFT code and BoltzTraP2 26.3.1", "known_error": "In our tests on 28 metals, its plasma frequencies missed the measured ones by 13% in the median and were mostly too high, most of all in the magnets Fe and FeSn, at 1.7 and 2.6 times the measured."}, "notes": ["BoltzTraP2 interpolated the bands from 336 irreducible k-points. The sums over the Fermi surface are at 300 K, without spin–orbit coupling. The plasma frequency is Drude's, unscreened. All electrons are taken to have one mean free path λ, which isn't calculated. Correlations that make electrons heavier are left out.", "The remaining notes are on the crystal's structure and ground state.", "r²SCAN puts the magnetic metals Cr, Fe and Co too low in energy beside many of their compounds, so one that has been made can seem unstable, most of all where that element is among its competing phases."], "structure": {"cell": {"a": 6.767, "c": 3.488}, "sites": [["Hf", "3f", 0.4091, 0, 0], ["Co", "1a", 0, 0, 0], ["Ni", "2d", "1/3", "2/3", 0.5], ["Al", "3g", 0.7519, 0, 0.5]], "relaxed_in": "r²SCAN", "starting_structure": "a calculated one from the Open Quantum Materials Database"}, "values": {"plasma_frequency_eV": 3.42, "rms_fermi_velocity_1e5_m_per_s": 3.63, "resistivity_times_mean_free_path_1e-16_ohm_m2": 15.7, "lowest_plasma_frequency_eV": 2.0, "highest_plasma_frequency_eV": 5.2, "resistivity_times_mean_free_path_along_best_axis_1e-16_ohm_m2": 6.89, "resistivity_times_mean_free_path_along_worst_axis_1e-16_ohm_m2": 43.9}, "ground_state": {"method": "r²SCAN", "program": "dft", "energy_above_hull_meV_per_atom": 23, "magnetic_order": "none"}, "notes_on_the_results": {"notes": ["The plasma frequency is 2.00 eV in the ab plane and 5.20 along c, with a root mean square of 3.42. On their own k-mesh, these sums have 0.52 states per eV and atom at the Fermi level.", "The resistivity times λ is 43.9 × 10⁻¹⁶ Ω m² in the ab plane and 6.89 along c, with a harmonic mean of 15.7."]}, "run_times": {"this_property": ["r²SCAN single point with band energies, 2 runs (9 atoms, 396 k-points): 24 s (bands at 56 k-points) and 37 s (bands at 140 k-points) on 4 vCPUs (AMD EPYC).", "r²SCAN single point with band energies, 3 runs (9 atoms, 396 k-points): from 19 s (bands at 336 k-points) to 26 s (bands at 320 k-points) on 16 vCPUs (AMD EPYC), summing to 70 s.", "BoltzTraP2, band interpolation and Boltzmann transport, 3 runs (9 atoms, 6 bands): from 3 s (56 irreducible k-points) to 6 s (336 irreducible k-points) on 4 vCPUs (Intel Xeon), summing to 12 s.", "Together these used 24 vCPU-minutes."]}}